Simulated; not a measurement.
{"material": "amorphous H₃₇B₃₆Si₂₇ at 2.069 g/cm³", "nominal_atomic_percent": {"B": 36.0, "H": 37.0, "Si": 27.0}, "how_its_cells_were_made": "Learned potentials (NEPs) cooled 6 melts of about 136 atoms (starting temperature 2000 to 2300 K) at 4.4 to 20 K/ps, at the stated density. Of several coolings of each, the amorphous one of lowest energy was annealed by the learned potential PET-MAD. The amorphous ones were 6 from NEP89. VASP, in r²SCAN+rVV10 without spin, then relaxed each glass's atoms at 0 K. Springs hindered gas molecules from forming while it was hot. The density is an input. So fast a quench leaves far more dangling bonds than a real film has, and the composition may really crystallise or unmix.", "cell": "Number 4 of 6. One cell's values scatter about the glass's.", "atoms_in_the_cell": {"B": 49, "H": 51, "Si": 37}, "structure": {"method": "A learned potential's quench, last relaxed in r²SCAN+rVV10 by our DFT code.", "cubic_cell_side_angstrom": 10.915, "positions_angstrom": {"B": [[7.41, 9.89, 8.97], [8.13, 4.62, 3.09], [8.75, 6.18, 2.53], [10.11, 5.03, 2.89], [6.12, 9.46, 7.9], [5.94, 0.15, 8.87], [9.64, 2.98, 4.99], [2.36, 7.29, 2.75], [1.72, 8.93, 2.51], [10.81, 5.68, 4.6], [8.06, 1.24, 7.2], [3.19, 3.48, 4.36], [4.08, 7.36, 2.4], [8.07, 6.71, 5.17], [8.58, 7.47, 3.69], [7.69, 0.66, 9.02], [6.4, 2.0, 6.62], [8.69, 4.09, 5.94], [3.52, 7.4, 4.06], [1.78, 6.37, 7.48], [5.2, 1.35, 7.62], [8.63, 10.6, 7.97], [7.74, 9.3, 7.37], [10.38, 4.34, 5.73], [10.13, 6.78, 3.34], [9.72, 7.16, 4.98], [4.21, 10.07, 3.28], [10.81, 3.91, 4.12], [3.59, 9.06, 4.57], [8.07, 3.45, 4.42], [7.1, 0.71, 5.64], [4.49, 9.0, 1.9], [2.49, 10.03, 3.65], [7.58, 5.04, 4.93], [6.74, 1.81, 8.29], [9.38, 5.73, 5.9], [6.45, 10.03, 6.2], [9.39, 3.4, 3.3], [5.05, 10.58, 7.33], [2.57, 2.88, 5.9], [3.54, 4.27, 5.69], [3.03, 9.96, 2.01], [6.46, 6.96, 10.84], [8.22, 10.59, 6.3], [4.86, 8.45, 3.52], [2.96, 8.32, 1.45], [2.05, 8.38, 4.14], [5.42, 0.76, 6.03], [7.45, 6.17, 3.62]], "H": [[8.24, 3.87, 7.02], [3.7, 6.53, 4.83], [7.33, 0.87, 4.49], [4.57, 4.79, 5.92], [8.25, 8.54, 3.34], [6.44, 4.91, 5.45], [3.04, 1.89, 6.36], [7.37, 4.23, 2.25], [4.87, 0.13, 3.45], [9.0, 1.96, 7.2], [7.15, 2.73, 4.31], [9.77, 0.11, 8.41], [6.32, 6.34, 3.32], [9.11, 10.27, 5.58], [1.67, 6.75, 6.35], [5.2, 6.95, 5.95], [4.25, 1.96, 7.97], [5.29, 9.22, 1.06], [3.91, 9.15, 5.76], [6.2, 9.25, 5.36], [0.63, 9.17, 2.1], [6.29, 3.11, 6.24], [6.85, 2.89, 8.79], [4.61, 0.93, 5.19], [8.2, 8.22, 7.17], [1.16, 1.2, 7.4], [9.98, 9.38, 3.75], [7.01, 9.88, 2.93], [2.97, 4.77, 4.55], [6.66, 10.39, 0.55], [5.33, 0.09, 9.89], [1.76, 6.29, 2.51], [5.62, 8.39, 8.13], [5.64, 4.6, 3.56], [0.14, 4.2, 6.7], [4.65, 6.41, 1.99], [10.75, 4.91, 1.89], [9.93, 1.9, 5.36], [2.76, 10.85, 1.26], [3.4, 0.04, 8.67], [8.99, 0.69, 3.98], [1.21, 8.23, 4.96], [10.91, 7.41, 2.75], [1.38, 2.94, 5.96], [9.42, 2.6, 2.42], [1.02, 6.01, 4.79], [8.56, 6.36, 1.37], [6.27, 7.2, 1.07], [10.22, 8.02, 5.64], [5.96, 8.27, 3.87], [9.47, 6.05, 7.11]], "Si": [[1.26, 0.51, 4.29], [0.08, 7.13, 10.9], [2.67, 0.88, 9.69], [10.83, 9.85, 8.2], [4.37, 4.56, 8.76], [2.5, 4.47, 7.46], [10.85, 6.22, 8.24], [9.71, 8.01, 9.0], [1.24, 10.86, 6.56], [10.02, 5.06, 10.05], [2.18, 8.05, 10.6], [4.76, 3.49, 3.23], [7.12, 10.89, 1.87], [10.26, 2.78, 9.42], [3.9, 4.16, 1.17], [8.54, 1.65, 10.5], [3.24, 9.78, 7.21], [9.54, 8.77, 0.54], [0.14, 1.35, 0.27], [1.42, 4.21, 10.65], [5.02, 6.89, 9.37], [7.7, 8.37, 10.21], [7.06, 3.22, 0.5], [1.48, 2.77, 3.75], [10.12, 10.82, 3.5], [6.48, 5.35, 8.29], [5.06, 3.13, 10.34], [2.97, 7.74, 8.41], [7.57, 5.33, 10.39], [9.39, 0.04, 1.29], [3.21, 5.75, 10.61], [6.54, 6.48, 6.34], [1.6, 2.77, 8.82], [1.77, 2.68, 1.44], [0.99, 10.28, 10.24], [5.79, 1.85, 2.0], [3.78, 1.61, 0.7]]}}, "density": {"method": "It's an input.", "g_per_cm3": 2.07}, "pressure": {"method": "The static pressure at that density, in r²SCAN+rVV10 by our DFT code.", "known_error": "It was within 1.5 GPa of VASP's in 19 films. It depends on the quench, and isn't a prediction of a deposited film's stress.", "gpa": 7.8}, "thermal_conductivity": {"method": "Calculated by the harmonic theory of Allen and Feldman, in r²SCAN+rVV10 without spin, by our plane-wave PAW DFT code. That relaxed the cell's atoms again at its volume, to 0.003 eV/Å, and found its force constants by perturbation theory, at 500 eV and the k-point (¼, ¼, ¼). They were interpolated to 4×4×4 wavevectors. The long-ranged forces of the Born charges are left out in this cell, and the levels there are smeared by 0.05 eV. A mode's diffusivity sums its couplings to the others by the heat flux, and we gave that sum's delta function a Gaussian's standard deviation of 1.7 meV, which is four spacings of the lower half of the modes. The modes have Bose–Einstein statistics, and the structure is frozen at every temperature. Anharmonicity, the long free paths of sound waves, any electrons' heat and a film's interfaces are left out.", "known_error": "It failed its check, and can read far too low. For 17 films of silicon nitride, silicon and carbon at room temperature, it gave a median 0.7 of the measured value, and 0.4 to 1.0 for eight in ten. It told them apart no better than one constant does. Hydrogenated silicon came out at a third of the measured value, and a bulk diamond-like carbon at under a tenth. Three carbon films read 0.8 to 1.5 at room temperature, and 0.4 to 0.9 at 100 K.", "cautions": ["Some of these results are doubtful; see the notes after them."], "at_300_k_w_per_m_k": 0.51, "along_x_y_and_z_at_300_k_w_per_m_k": [0.589, 0.498, 0.443], "by_temperature_w_per_m_k": {"100 K": 0.305, "150 K": 0.39, "200 K": 0.443, "250 K": 0.481, "300 K": 0.51, "400 K": 0.549, "500 K": 0.574, "600 K": 0.589}, "notes_on_the_results": {"cautions": ["In this cell, halving or doubling the Gaussian changes the value at 100 K by 10%.", "Its response to a field was very uneven, or off by over 10% by the program's estimate, so it was run again without the field."]}}, "run_times": ["r²SCAN+rVV10 relaxation, perturbation theory with a field and Allen–Feldman sums in our DFT code (137 atoms): 733 s on 16 vCPUs (AMD EPYC).", "r²SCAN+rVV10 relaxation, perturbation theory and Allen–Feldman sums in our DFT code (137 atoms): 661 s on 16 vCPUs (AMD EPYC)."]}